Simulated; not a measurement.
{"formula": "(C4H10N2)(C6H6O2)", "space_group": "P-1", "property": "infrared spectrum", "method": {"name": "r²SCAN+rVV10, from the harmonic vibrations at Γ and the Born charges, with the response to a field in r²SCAN", "program": "dft", "known_error": "In our tests of r²SCAN on 200 measured infrared and Raman lines of 41 crystals, half of the frequencies were within 1.6% and nine in ten within 7%, soft ones worst, but no intensity was compared with a measurement."}, "notes": ["By symmetry, the optical modes are 45Ag, seen in Raman spectra alone; and 42Au, seen in infrared spectra alone.", "Only a few kinds of bond are examined in naming a mode's motion, so it may also stretch others.", "The lines are at their harmonic, transverse frequencies. Stability away from Γ wasn't calculated. Intensities are areas, averaged over directions and for a mole of the formula as it's written. A relative one has the largest as 100, and is null where symmetry forbids the line. Only the main shares of the kinetic energy are given.", "Harmonic stretches of bonds to H lie several per cent above the real ones.", "The remaining notes are on the crystal's structure and ground state.", "In a crystal of molecules, the gap in r²SCAN+rVV10 was typically 35 to 45% narrower than by G₀W₀ in our tests."], "values": {"infrared_active_lines": 42, "strongest_line_cm-1": 2509, "its_intensity_km_per_mol": 9912, "total_intensity_km_per_mol": 15000, "highest_polar_longitudinal_frequency_cm-1": 3445, "lines": [{"frequency_cm-1": 79, "symmetry": "Ag", "relative_intensity": null, "raman_active": true, "kinetic_energy": "O 52%, C 34%", "motion": "turns C₆H₆O₂ groups"}, {"frequency_cm-1": 102, "symmetry": "Au", "relative_intensity": 0, "raman_active": false, "kinetic_energy": "C 59%, O 17%, N 15%"}, {"frequency_cm-1": 106, "symmetry": "Ag", "relative_intensity": null, "raman_active": true, "kinetic_energy": "C 41%, N 22%, H 19%", "motion": "turns C₄H₁₀N₂ groups"}, {"frequency_cm-1": 137, "symmetry": "Ag", "relative_intensity": null, "raman_active": true, "kinetic_energy": "C 51%, H 18%, N 18%"}, {"frequency_cm-1": 142, "symmetry": "Au", "relative_intensity": 0, "raman_active": false, "kinetic_energy": "C 59%, O 19%"}, {"frequency_cm-1": 143, "symmetry": "Ag", "relative_intensity": null, "raman_active": true, "kinetic_energy": "C 61%, H 22%, O 15%"}, {"frequency_cm-1": 164, "symmetry": "Ag", "relative_intensity": null, "raman_active": true, "kinetic_energy": "C 57%, H 18%", "motion": "turns C₆H₆O₂ groups"}, {"frequency_cm-1": 178, "symmetry": "Au", "relative_intensity": 0, "raman_active": false, "kinetic_energy": "C 66%"}, {"frequency_cm-1": 181, "symmetry": "Au", "relative_intensity": 0, "raman_active": false, "kinetic_energy": "O 46%, C 44%", "motion": "bends C₆H₆O₂ groups"}, {"frequency_cm-1": 192, "symmetry": "Ag", "relative_intensity": null, "raman_active": true, "kinetic_energy": "C 42%, N 23%, H 18%", "motion": "turns C₄H₁₀N₂ groups"}, {"frequency_cm-1": 280, "symmetry": "Au", "relative_intensity": 0, "raman_active": false, "kinetic_energy": "H 52%, C 40%", "motion": "bends C₄H₁₀N₂ groups"}, {"frequency_cm-1": 327, "symmetry": "Au", "relative_intensity": 0, "raman_active": false, "kinetic_energy": "H 41%, N 39%, C 19%", "motion": "bends C₄H₁₀N₂ groups"}, {"frequency_cm-1": 391, "symmetry": "Ag", "relative_intensity": null, "raman_active": true, "kinetic_energy": "C 74%, O 18%", "motion": "bends C₆H₆O₂ groups"}, {"frequency_cm-1": 416, "symmetry": "Au", "relative_intensity": 0, "raman_active": false, "kinetic_energy": "O 67%, C 23%", "motion": "bends C₆H₆O₂ groups"}, {"frequency_cm-1": 420, "symmetry": "Ag", "relative_intensity": null, "raman_active": true, "kinetic_energy": "H 52%, C 30%, N 18%", "motion": "bends C₄H₁₀N₂ groups"}, {"frequency_cm-1": 433, "symmetry": "Au", "relative_intensity": 0, "raman_active": false, "kinetic_energy": "C 75%, H 25%", "motion": "bends C₆H₆O₂ groups"}, {"frequency_cm-1": 466, "symmetry": "Ag", "relative_intensity": null, "raman_active": true, "kinetic_energy": "O 40%, C 39%", "motion": "bends C₆H₆O₂ groups"}, {"frequency_cm-1": 483, "symmetry": "Ag", "relative_intensity": null, "raman_active": true, "kinetic_energy": "C 58%, H 32%", "motion": "bends C₄H₁₀N₂ groups"}, {"frequency_cm-1": 502, "symmetry": "Ag", "relative_intensity": null, "raman_active": true, "kinetic_energy": "C 49%, O 33%, H 16%", "motion": "bends C₆H₆O₂ groups"}, {"frequency_cm-1": 508, "symmetry": "Ag", "relative_intensity": null, "raman_active": true, "kinetic_energy": "N 43%, C 27%, H 18%", "motion": "bends C₄H₁₀N₂ groups"}, {"frequency_cm-1": 535, "symmetry": "Au", "relative_intensity": 0, "raman_active": false, "kinetic_energy": "C 57%, H 39%", "motion": "bends C₆H₆O₂ groups"}, {"frequency_cm-1": 616, "symmetry": "Au", "relative_intensity": 0, "raman_active": false, "kinetic_energy": "H 69%, C 16%, N 15%", "motion": "bends C₄H₁₀N₂ groups"}, {"frequency_cm-1": 662, "symmetry": "Ag", "relative_intensity": null, "raman_active": true, "kinetic_energy": "C 84%", "motion": "bends C₆H₆O₂ groups"}, {"frequency_cm-1": 730, "symmetry": "Ag", "relative_intensity": null, "raman_active": true, "kinetic_energy": "C 82%, H 17%", "motion": "bends C₆H₆O₂ groups"}, {"frequency_cm-1": 781, "symmetry": "Au", "relative_intensity": 1, "raman_active": false, "kinetic_energy": "O 48%, C 40%", "motion": "bends C₆H₆O₂ groups"}, {"frequency_cm-1": 822, "symmetry": "Ag", "relative_intensity": null, "raman_active": true, "kinetic_energy": "H 76%, C 23%", "motion": "bends C₆H₆O₂ groups"}, {"frequency_cm-1": 832, "symmetry": "Ag", "relative_intensity": null, "raman_active": true, "kinetic_energy": "C 54%, N 26%, H 19%", "motion": "stretches C–N symmetrically"}, {"frequency_cm-1": 834, "symmetry": "Ag", "relative_intensity": null, "raman_active": true, "kinetic_energy": "H 61%, C 31%", "motion": "bends C₄H₁₀N₂ groups"}, {"frequency_cm-1": 838, "symmetry": "Au", "relative_intensity": 2, "raman_active": false, "kinetic_energy": "H 53%, C 46%", "motion": "bends C₆H₆O₂ groups"}, {"frequency_cm-1": 863, "symmetry": "Au", "relative_intensity": 6, "raman_active": false, "kinetic_energy": "N 39%, C 31%, H 30%", "motion": "stretches C–N symmetrically"}, {"frequency_cm-1": 865, "symmetry": "Ag", "relative_intensity": null, "raman_active": true, "kinetic_energy": "C 74%, O 15%", "motion": "stretches C–C symmetrically"}, {"frequency_cm-1": 893, "symmetry": "Ag", "relative_intensity": null, "raman_active": true, "kinetic_energy": "H 84%", "motion": "bends C₄H₁₀N₂ groups"}, {"frequency_cm-1": 899, "symmetry": "Au", "relative_intensity": 0, "raman_active": false, "kinetic_energy": "C 48%, H 37%"}, {"frequency_cm-1": 944, "symmetry": "Ag", "relative_intensity": null, "raman_active": true, "kinetic_energy": "H 78%, C 22%", "motion": "bends C₆H₆O₂ groups"}, {"frequency_cm-1": 961, "symmetry": "Au", "relative_intensity": 0, "raman_active": false, "kinetic_energy": "H 75%, C 24%", "motion": "bends C₆H₆O₂ groups"}, {"frequency_cm-1": 971, "symmetry": "Au", "relative_intensity": 0, "raman_active": false, "kinetic_energy": "H 80%", "motion": "bends C₄H₁₀N₂ groups"}, {"frequency_cm-1": 997, "symmetry": "Au", "relative_intensity": 0, "raman_active": false, "kinetic_energy": "H 66%, C 32%", "motion": "bends C₄H₁₀N₂ groups"}, {"frequency_cm-1": 1022, "symmetry": "Ag", "relative_intensity": null, "raman_active": true, "kinetic_energy": "C 56%, H 38%"}, {"frequency_cm-1": 1023, "symmetry": "Au", "relative_intensity": 0, "raman_active": false, "kinetic_energy": "C 66%, H 34%", "motion": "bends C₆H₆O₂ groups"}, {"frequency_cm-1": 1055, "symmetry": "Au", "relative_intensity": 0, "raman_active": false, "kinetic_energy": "C 50%, H 36%", "motion": "bends C₄H₁₀N₂ groups"}, {"frequency_cm-1": 1110, "symmetry": "Au", "relative_intensity": 0, "raman_active": false, "kinetic_energy": "C 51%, N 29%, H 20%"}, {"frequency_cm-1": 1115, "symmetry": "Au", "relative_intensity": 0, "raman_active": false, "kinetic_energy": "H 72%, C 24%", "motion": "bends C₆H₆O₂ groups"}, {"frequency_cm-1": 1116, "symmetry": "Ag", "relative_intensity": null, "raman_active": true, "kinetic_energy": "H 38%, C 32%, N 30%", "motion": "stretches C–N antisymmetrically"}, {"frequency_cm-1": 1131, "symmetry": "Au", "relative_intensity": 4, "raman_active": false, "kinetic_energy": "H 95%", "motion": "bends C₆H₆O₂ groups"}, {"frequency_cm-1": 1142, "symmetry": "Ag", "relative_intensity": null, "raman_active": true, "kinetic_energy": "H 87%"}, {"frequency_cm-1": 1170, "symmetry": "Ag", "relative_intensity": null, "raman_active": true, "kinetic_energy": "H 78%", "motion": "bends C₄H₁₀N₂ groups"}, {"frequency_cm-1": 1177, "symmetry": "Ag", "relative_intensity": null, "raman_active": true, "kinetic_energy": "H 88%", "motion": "bends C₆H₆O₂ groups"}, {"frequency_cm-1": 1210, "symmetry": "Ag", "relative_intensity": null, "raman_active": true, "kinetic_energy": "H 52%, C 36%", "motion": "bends C₄H₁₀N₂ groups"}, {"frequency_cm-1": 1256, "symmetry": "Au", "relative_intensity": 6, "raman_active": false, "kinetic_energy": "H 51%, C 37%"}, {"frequency_cm-1": 1274, "symmetry": "Au", "relative_intensity": 3, "raman_active": false, "kinetic_energy": "H 55%, C 33%"}, {"frequency_cm-1": 1294, "symmetry": "Ag", "relative_intensity": null, "raman_active": true, "kinetic_energy": "C 55%, H 27%, O 18%"}, {"frequency_cm-1": 1308, "symmetry": "Au", "relative_intensity": 0, "raman_active": false, "kinetic_energy": "C 74%, H 25%", "motion": "stretches C–C antisymmetrically"}, {"frequency_cm-1": 1308, "symmetry": "Ag", "relative_intensity": null, "raman_active": true, "kinetic_energy": "H 53%, C 40%", "motion": "bends C₆H₆O₂ groups"}, {"frequency_cm-1": 1333, "symmetry": "Ag", "relative_intensity": null, "raman_active": true, "kinetic_energy": "H 76%, C 16%", "motion": "bends C₄H₁₀N₂ groups"}, {"frequency_cm-1": 1336, "symmetry": "Au", "relative_intensity": 0, "raman_active": false, "kinetic_energy": "H 73%, C 17%", "motion": "bends C₄H₁₀N₂ groups"}, {"frequency_cm-1": 1345, "symmetry": "Ag", "relative_intensity": null, "raman_active": true, "kinetic_energy": "H 78%, C 20%", "motion": "bends C₄H₁₀N₂ groups"}, {"frequency_cm-1": 1359, "symmetry": "Au", "relative_intensity": 0, "raman_active": false, "kinetic_energy": "H 76%, C 22%", "motion": "bends C₄H₁₀N₂ groups"}, {"frequency_cm-1": 1390, "symmetry": "Au", "relative_intensity": 0, "raman_active": false, "kinetic_energy": "H 72%, C 25%", "motion": "bends C₄H₁₀N₂ groups"}, {"frequency_cm-1": 1394, "symmetry": "Ag", "relative_intensity": null, "raman_active": true, "kinetic_energy": "H 78%, C 21%", "motion": "bends C₄H₁₀N₂ groups"}, {"frequency_cm-1": 1422, "symmetry": "Au", "relative_intensity": 1, "raman_active": false, "kinetic_energy": "C 60%, H 39%", "motion": "stretches C–C"}, {"frequency_cm-1": 1449, "symmetry": "Ag", "relative_intensity": null, "raman_active": true, "kinetic_energy": "H 93%", "motion": "bends C₄H₁₀N₂ groups"}, {"frequency_cm-1": 1450, "symmetry": "Au", "relative_intensity": 1, "raman_active": false, "kinetic_energy": "H 76%, C 16%", "motion": "bends C₄H₁₀N₂ groups"}, {"frequency_cm-1": 1461, "symmetry": "Au", "relative_intensity": 1, "raman_active": false, "kinetic_energy": "H 89%", "motion": "bends C₄H₁₀N₂ groups"}, {"frequency_cm-1": 1465, "symmetry": "Ag", "relative_intensity": null, "raman_active": true, "kinetic_energy": "H 88%", "motion": "bends C₄H₁₀N₂ groups"}, {"frequency_cm-1": 1469, "symmetry": "Au", "relative_intensity": 1, "raman_active": false, "kinetic_energy": "H 91%", "motion": "bends C₄H₁₀N₂ groups"}, {"frequency_cm-1": 1478, "symmetry": "Ag", "relative_intensity": null, "raman_active": true, "kinetic_energy": "H 88%", "motion": "bends C₄H₁₀N₂ groups"}, {"frequency_cm-1": 1491, "symmetry": "Ag", "relative_intensity": null, "raman_active": true, "kinetic_energy": "H 73%, C 23%", "motion": "bends C₆H₆O₂ groups"}, {"frequency_cm-1": 1504, "symmetry": "Au", "relative_intensity": 11, "raman_active": false, "kinetic_energy": "C 52%, H 44%"}, {"frequency_cm-1": 1575, "symmetry": "Au", "relative_intensity": 0, "raman_active": false, "kinetic_energy": "H 63%, C 33%", "motion": "bends C₆H₆O₂ groups"}, {"frequency_cm-1": 1621, "symmetry": "Ag", "relative_intensity": null, "raman_active": true, "kinetic_energy": "C 80%, H 18%", "motion": "stretches C–C"}, {"frequency_cm-1": 1657, "symmetry": "Ag", "relative_intensity": null, "raman_active": true, "kinetic_energy": "C 81%, H 18%", "motion": "stretches C–C"}, {"frequency_cm-1": 2509, "symmetry": "Au", "relative_intensity": 100, "raman_active": false, "kinetic_energy": "H 92%", "motion": "stretches O–H"}, {"frequency_cm-1": 2537, "symmetry": "Ag", "relative_intensity": null, "raman_active": true, "kinetic_energy": "H 92%", "motion": "stretches O–H"}, {"frequency_cm-1": 2999, "symmetry": "Au", "relative_intensity": 0, "raman_active": false, "kinetic_energy": "H 94%", "motion": "stretches C–H"}, {"frequency_cm-1": 3004, "symmetry": "Ag", "relative_intensity": null, "raman_active": true, "kinetic_energy": "H 94%", "motion": "stretches C–H"}, {"frequency_cm-1": 3011, "symmetry": "Ag", "relative_intensity": null, "raman_active": true, "kinetic_energy": "H 95%", "motion": "stretches C–H symmetrically"}, {"frequency_cm-1": 3012, "symmetry": "Au", "relative_intensity": 2, "raman_active": false, "kinetic_energy": "H 94%", "motion": "stretches C–H symmetrically"}, {"frequency_cm-1": 3069, "symmetry": "Au", "relative_intensity": 0, "raman_active": false, "kinetic_energy": "H 91%", "motion": "stretches C–H antisymmetrically"}, {"frequency_cm-1": 3070, "symmetry": "Ag", "relative_intensity": null, "raman_active": true, "kinetic_energy": "H 91%", "motion": "stretches C–H antisymmetrically"}, {"frequency_cm-1": 3073, "symmetry": "Au", "relative_intensity": 0, "raman_active": false, "kinetic_energy": "H 90%", "motion": "stretches C–H antisymmetrically"}, {"frequency_cm-1": 3074, "symmetry": "Ag", "relative_intensity": null, "raman_active": true, "kinetic_energy": "H 91%", "motion": "stretches C–H antisymmetrically"}, {"frequency_cm-1": 3164, "symmetry": "Au", "relative_intensity": 0, "raman_active": false, "kinetic_energy": "H 92%", "motion": "stretches C–H"}, {"frequency_cm-1": 3167, "symmetry": "Ag", "relative_intensity": null, "raman_active": true, "kinetic_energy": "H 92%", "motion": "stretches C–H"}, {"frequency_cm-1": 3176, "symmetry": "Au", "relative_intensity": 0, "raman_active": false, "kinetic_energy": "H 92%", "motion": "stretches C–H"}, {"frequency_cm-1": 3178, "symmetry": "Ag", "relative_intensity": null, "raman_active": true, "kinetic_energy": "H 92%", "motion": "stretches C–H"}, {"frequency_cm-1": 3443, "symmetry": "Au", "relative_intensity": 2, "raman_active": false, "kinetic_energy": "H 93%", "motion": "stretches N–H"}, {"frequency_cm-1": 3445, "symmetry": "Ag", "relative_intensity": null, "raman_active": true, "kinetic_energy": "H 93%", "motion": "stretches N–H"}]}, "structure": {"cell": {"a": 5.445, "b": 6.756, "c": 7.116, "alpha": 100.19, "beta": 113.47, "gamma": 90.13}, "sites": [["C", "2i", -0.0051, 0.2114, 0.0713], ["C", "2i", 0.1407, 0.1325, 0.9332], ["C", "2i", 0.3501, 0.5237, 0.6204], ["C", "2i", 0.3847, 0.6831, 0.5295], ["C", "2i", 0.4648, 0.3436, 0.5915], ["H", "2i", 0.0977, 0.3529, 0.1758], ["H", "2i", 0.1615, 0.0503, 0.3055], ["H", "2i", 0.1333, 0.237, 0.8303], ["H", "2i", 0.2097, 0.7589, 0.0271], ["H", "2i", 0.1831, 0.8716, 0.6522], ["H", "2i", 0.2319, 0.5407, 0.7132], ["H", "2i", 0.352, 0.1193, 0.0316], ["H", "2i", 0.4331, 0.2179, 0.6573], ["O", "2i", 0.2832, 0.8635, 0.5557], ["N", "2i", 0.0245, 0.9332, 0.8026]], "relaxed_in": "r²SCAN+rVV10", "starting_structure": "a measured one from the Crystallography Open Database"}, "ground_state": {"method": "r²SCAN+rVV10", "program": "dft", "energy_above_hull_meV_per_atom": 145, "magnetic_order": "none"}, "notes_on_the_results": {"notes": ["The Born charges, as means over directions and each element's atoms, are 0.21 for C, 0.17 for H, −1.52 for O and −0.90 for N. A line's dipole needn't follow from the mean Born charges, since their principal values run from −0.34 to 2.26 for C, from −0.20 to 2.33 for H, from −3.02 to −0.55 for O and from −1.51 to −0.45 for N."]}, "run_times": {"this_property": ["r²SCAN+rVV10 finite-difference Γ-point phonons with their ground state (30 atoms, 48 k-points): 2.0 min on 16 vCPUs (AMD EPYC).", "r²SCAN DFPT permittivity and Born charges with their ground state (30 atoms, 48 k-points, further k-points of its own for the field's response): 13 s on 16 vCPUs (Intel Xeon).", "Together these used 36 vCPU-minutes."]}}